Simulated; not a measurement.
{"material": "amorphous Y₈₃Si₁₇ oxynitride with 43% N", "nominal_atomic_percent": {"N": 24.34, "O": 32.27, "Si": 7.38, "Y": 36.02}, "how_its_cells_were_made": "The learned potential PET-MAD-S 1.6 cooled 6 melts of about 100 atoms (starting temperature 3500 to 4300 K) at 76 to 95 K/ps, with its pressure corrected to DFT's, to 45% of their starting temperature, and then to 300 K in a few ps. VASP, in r²SCAN+rVV10 without spin, then relaxed each glass's atoms and volume at 0 K. Springs kept the hot anions from pairing. So fast a quench leaves more disorder than a real glass has, and the composition may really crystallise or unmix.", "cell": "Number 5 of 6. One cell's values scatter about the glass's.", "atoms_in_the_cell": {"N": 24, "O": 32, "Si": 7, "Y": 36}, "structure": {"method": "A learned potential's quench, last relaxed in r²SCAN+rVV10 by our DFT code.", "cubic_cell_side_angstrom": 11.291, "positions_angstrom": {"N": [[10.38, 10.0, 4.07], [1.9, 8.09, 4.83], [9.26, 4.77, 4.6], [3.95, 11.0, 7.53], [3.74, 6.51, 3.45], [2.04, 10.39, 10.29], [1.35, 4.26, 5.45], [9.49, 3.91, 7.34], [6.83, 3.2, 4.87], [0.19, 4.84, 9.84], [3.98, 8.17, 10.48], [3.75, 2.6, 5.54], [6.51, 5.75, 3.77], [4.5, 9.14, 4.62], [1.24, 4.52, 2.22], [2.76, 8.82, 2.27], [3.04, 4.01, 7.76], [4.48, 10.86, 0.34], [10.18, 6.6, 6.85], [6.02, 2.05, 0.7], [1.91, 7.23, 8.11], [7.64, 0.15, 3.12], [1.21, 1.85, 6.72], [7.48, 5.65, 6.37]], "O": [[9.37, 0.13, 0.28], [6.48, 0.34, 6.13], [9.65, 0.94, 6.12], [5.34, 6.11, 1.28], [2.32, 0.59, 4.08], [9.79, 8.11, 1.21], [10.82, 2.67, 0.44], [10.89, 1.95, 3.64], [9.46, 9.42, 6.74], [10.16, 9.04, 9.45], [0.01, 1.06, 9.27], [7.16, 9.1, 9.59], [8.14, 0.62, 8.55], [0.86, 10.11, 7.0], [7.07, 8.55, 1.14], [8.33, 6.59, 9.86], [5.75, 0.87, 9.64], [8.28, 3.36, 10.07], [10.78, 7.09, 3.7], [3.8, 2.26, 10.45], [0.52, 10.74, 1.77], [7.45, 8.58, 3.98], [4.78, 0.46, 3.11], [9.2, 5.34, 1.49], [5.69, 5.43, 9.81], [4.6, 4.0, 2.6], [6.1, 3.28, 7.71], [2.14, 1.8, 1.34], [6.9, 8.86, 6.83], [0.94, 7.39, 0.33], [3.22, 5.12, 10.97], [4.53, 6.64, 6.82]], "Si": [[7.52, 4.72, 4.73], [4.91, 1.13, 11.07], [5.07, 5.6, 2.86], [3.56, 9.78, 10.72], [3.3, 8.23, 3.79], [9.21, 5.33, 6.31], [2.32, 3.14, 6.4]], "Y": [[6.05, 7.54, 5.37], [10.43, 3.8, 2.36], [5.08, 4.11, 0.23], [4.4, 2.15, 8.25], [8.22, 10.3, 5.14], [2.84, 11.08, 2.12], [2.5, 2.81, 3.35], [1.41, 5.92, 4.02], [9.78, 0.27, 2.59], [10.02, 11.0, 8.05], [6.19, 10.5, 8.1], [3.02, 6.95, 0.98], [3.08, 8.53, 6.69], [8.55, 7.93, 8.01], [0.52, 0.13, 5.11], [10.18, 6.24, 11.13], [0.45, 0.68, 0.08], [1.01, 8.43, 9.72], [6.29, 1.95, 3.0], [6.1, 9.86, 2.64], [0.7, 5.44, 7.71], [7.47, 4.8, 8.7], [11.04, 8.33, 5.62], [0.36, 8.68, 2.35], [1.9, 0.23, 8.21], [8.68, 7.04, 2.85], [3.67, 5.95, 8.83], [8.73, 9.38, 11.16], [7.75, 1.41, 10.64], [1.62, 3.75, 0.13], [7.7, 2.04, 6.65], [5.02, 4.4, 6.02], [6.2, 7.45, 10.8], [10.72, 2.94, 5.65], [4.29, 0.27, 5.3], [10.31, 3.07, 9.36]]}}, "density": {"method": "The volume that VASP's r²SCAN+rVV10 gave after the learned potential's quench.", "known_error": "It was 4% from the measured density (root mean square) in 45 oxide glasses and dense films.", "g_per_cm3": 4.9}, "thermal_conductivity": {"method": "Calculated by the harmonic theory of Allen and Feldman, in r²SCAN+rVV10 without spin, by our plane-wave PAW DFT code. That relaxed the cell's atoms again at its volume, to 0.003 eV/Å, and found its force constants by perturbation theory, at 500 eV and Γ. They were interpolated to 4×4×4 wavevectors, with the long-ranged forces of the Born charges. A mode's diffusivity sums its couplings to the others by the heat flux, and we gave that sum's delta function a Gaussian's standard deviation of 1.1 meV, which is four spacings of the lower half of the modes. The modes have Bose–Einstein statistics, and the structure is frozen at every temperature. Anharmonicity, the long free paths of sound waves, any electrons' heat and a film's interfaces are left out.", "known_error": "It usually reads low, and it failed its check on films. For about 55 bulk oxide glasses at room temperature, it gave a median 0.8 of the measured value, and 0.65 to 1.1 for eight in ten. About a quarter of those were measured as diffusivities, which we multiplied by our own heat capacities. For 19 oxide and nitride films the median was 0.8 too, but that range was 0.5 to 1.6, and it predicted the changes between one laboratory's films no better than assuming none. In–Zn and In–Ga–Zn oxides read 0.45 to 0.75, and no oxide of Hf or Zr could be checked. Other temperatures are nearly unchecked, and the cold values can be much lower still, as Si₃N₄'s was at 100 K.", "at_300_k_w_per_m_k": 0.866, "along_x_y_and_z_at_300_k_w_per_m_k": [0.858, 0.889, 0.853], "by_temperature_w_per_m_k": {"100 K": 0.47, "150 K": 0.635, "200 K": 0.744, "250 K": 0.817, "300 K": 0.866, "400 K": 0.926, "500 K": 0.958, "600 K": 0.977}}, "dielectric_response": {"method": "Perturbation theory in r²SCAN+rVV10 by our DFT code, on a shifted 2×2×2 mesh, with the ions' part from the harmonic modes at Γ. One soft mode can dominate that part in a cell.", "known_error": "These weren't themselves checked against measurements. In 356 oxide cells both constants were a median 2% above those of a method in VASP, whose static constant erred by about 25% against measured oxides. That one was 1.6 to 1.8 times too high for five of nine films with much La or Zr, and only 0.4 to 0.6 of the four highest measured constants, those of Nb₂O₅, SrTa₂O₆, LaLuO₃ and a bismuth borate.", "electronic_dielectric_constant": 4.76, "static_dielectric_constant": 19.0, "mean_born_charges_e": {"N": -2.92, "O": -2.54, "Si": 2.82, "Y": 3.65}}, "run_times": ["r²SCAN+rVV10 relaxation, perturbation theory with a field and Allen–Feldman sums in our DFT code (99 atoms): 614 s on 16 vCPUs (AMD EPYC)."]}